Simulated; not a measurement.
{"formula": "FeNi3", "space_group": "Pm-3m", "property": "pair of antisites", "of": {"defect": "Fe and Ni on each other's sites", "charge": 0}, "method": {"name": "r²SCAN supercell, relaxed in a fixed cell", "program": "dft", "known_error": "It wasn't checked against measurement; in seven tests a larger cell changed it by up to 0.34 eV, and may change it by more where the two atoms aren't neighbours or leave their sites."}, "notes": ["Two nearby atoms of unlike elements, from among Fe and Ni, were exchanged in a ferromagnetic supercell of 64 atoms that repeats every 9.9 Å, and all atoms were relaxed in the fixed cell.", "The remaining notes are on the crystal's structure and ground state.", "r²SCAN can give a metal moments that are too large, or that the real one lacks, and can choose the wrong order."], "structure": {"cell": {"a": 3.514}, "sites": [["Fe", "1a", 0, 0, 0], ["Ni", "3c", 0, 0.5, 0.5]], "relaxed_in": "r²SCAN", "starting_structure": "a measured one from the Crystallography Open Database"}, "values": {"energy_to_exchange_two_nearby_atoms_eV": 0.74}, "ground_state": {"method": "r²SCAN", "program": "dft", "energy_above_hull_meV_per_atom": 0, "magnetic_order": "ferromagnetic"}, "notes_on_the_results": {"notes": ["The pair is Fe–Ni (2.48 Å), whose exchange takes 0.74 eV.", "The mean distance to the atoms that were nearest to each site goes from 2.48 to 2.48 Å with Ni on Fe's site and from 2.48 to 2.49 Å with Fe on Ni's site.", "The exchanged atoms' moments: Ni +0.7 μB, against +0.8 on its own site; Fe +3.0 μB, against +3.2 on its own site. Each is counted in a sphere whose size follows the atom's shortest bond, so part of a change can come from that. It changes the crystal's net moment by −0.82 μB.", "A learned potential (PET-OMat) gave DFT its first guess, and found no other low minimum by pushing the atoms around this pair, leaving aside any in which it goes back."]}, "run_times": {"this_property": ["The learned potential PET-OMat, relaxations of a supercell with an antisite pair (64 atoms, 1 defect position): 21 s on 16 vCPUs (AMD EPYC).", "r²SCAN relaxation in a fixed cell, 2 runs (64 atoms, 3×3×3 k-mesh, spin-polarised, 4 steps): 22 to 27 min each on 16 vCPUs (Intel Xeon).", "r²SCAN single point, 2 runs (64 atoms, 3×3×3 k-mesh, spin-polarised): 7.3 to 9.5 min each on 16 vCPUs (AMD EPYC).", "r²SCAN single point, 2 runs (4 atoms, spin-polarised): 7 s (432 k-points) and 26 s (3,456 k-points) on 4 vCPUs (Intel Xeon).", "r²SCAN single point (64 atoms, 6×6×6 k-mesh, spin-polarised): 24 min on 32 vCPUs (AMD EPYC).", "Together these used 31 vCPU-hours.", "Its runs, timed or not, include those on the perfect crystal."]}}